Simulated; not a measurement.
{"series": "Fluorite oxides with 1 Y on cation sites and 1 F on anion sites, in a cell of 32 formula units, stress-free", "what_changes": "the host", "about": "These values are gathered from the members' own records, and the series may have further members that aren't given here. A pair of members is compared in the methods that have both. The methods disagree on it if two put it in opposite orders, each by more than any stated margin, and it's otherwise too close to tell if one is within that margin. Signs are counted likewise. A percentage is null where the mean size is within the margin. Agreement between methods doesn't show that they're right.", "quantities": [{"quantity": "the monoclinic (P2₁/c) phase's energy over the polar phase's, in meV per formula unit", "methods_and_checks": ["DFT, from structures that the learned potential PET-MAD proposed. Each semilocal functional has its own relaxations, and any other method is a single point on those of r²SCAN+rVV10. The nearest checks against measurements follow, for r²SCAN+rVV10. The tetragonal phase's energy over the monoclinic's at 0 K, against the heats of that change in hot HfO2 and ZrO2: 28% too high on 2 values (mark 30%); the change is 98% off. This missed our marks. Whether the dopants with which one lab found a high remanent polarisation (Y, La, Sr, Ba, Nd, Sm and Er) favour polar over monoclinic HfO2, at 6.25%, more than those with a low one (Al, Ga, In, Mg, Co and Ni): 42 of 42 pairs go the right way. This met our marks. The order within either group wasn't tested. Which way HfO2's phases move with more Y, Sr, Ba, Mg or Ce, against experiment: 5 of 6 go the right way. This met our marks. The wrong one is Mg's."], "members": [{"member": "Hf0.5Zr0.5O2", "r²SCAN+rVV10": -35.6, "r²SCAN": -52.3, "PBEsol": -53.2, "LDA": -40.8, "HSE06": -62.7}, {"member": "HfO2", "r²SCAN+rVV10": -40.7, "r²SCAN": -58.0, "PBEsol": -57.4, "LDA": -46.1, "HSE06": -66.2}, {"member": "ZrO2", "r²SCAN+rVV10": -30.7, "r²SCAN": -46.8, "PBEsol": -49.4, "LDA": -36.1, "HSE06": -59.7}], "agreement": {"margin": 2.0, "all methods": {"on_each_member's_sign": {"agree": 3, "disagree": 0}, "on_each_pair's_order": {"agree": 3, "disagree": 0}}, "r²SCAN against r²SCAN+rVV10": {"on_each_member's_sign": {"agree": 3, "disagree": 0}, "on_each_pair's_order": {"agree": 3, "disagree": 0}, "mean_difference": -16.7, "mean_absolute_difference_as_percent_of_the_mean_size": 46.8, "mean_absolute_difference_in_changes_between_members_as_percent_of_their_mean_size": 12.0}, "PBEsol against r²SCAN+rVV10": {"on_each_member's_sign": {"agree": 3, "disagree": 0}, "on_each_pair's_order": {"agree": 3, "disagree": 0}, "mean_difference": -17.7, "mean_absolute_difference_as_percent_of_the_mean_size": 49.5, "mean_absolute_difference_in_changes_between_members_as_percent_of_their_mean_size": 20.0}, "LDA against r²SCAN+rVV10": {"on_each_member's_sign": {"agree": 3, "disagree": 0}, "on_each_pair's_order": {"agree": 3, "disagree": 0}, "mean_difference": -5.33, "mean_absolute_difference_as_percent_of_the_mean_size": 15.0, "mean_absolute_difference_in_changes_between_members_as_percent_of_their_mean_size": 2.0}, "HSE06 against r²SCAN+rVV10": {"on_each_member's_sign": {"agree": 3, "disagree": 0}, "on_each_pair's_order": {"agree": 3, "disagree": 0}, "mean_difference": -27.2, "mean_absolute_difference_as_percent_of_the_mean_size": 76.3, "mean_absolute_difference_in_changes_between_members_as_percent_of_their_mean_size": 35.0}}}, {"quantity": "the tetragonal (P4₂/nmc) phase's energy over the polar phase's, in meV per formula unit", "methods_and_checks": ["DFT, from structures that the learned potential PET-MAD proposed. Each semilocal functional has its own relaxations, and any other method is a single point on those of r²SCAN+rVV10. The nearest checks against measurements follow, for r²SCAN+rVV10. The tetragonal phase's energy over the monoclinic's at 0 K, against the heats of that change in hot HfO2 and ZrO2: 28% too high on 2 values (mark 30%); the change is 98% off. This missed our marks. Whether the dopants with which one lab found a high remanent polarisation (Y, La, Sr, Ba, Nd, Sm and Er) favour polar over monoclinic HfO2, at 6.25%, more than those with a low one (Al, Ga, In, Mg, Co and Ni): 42 of 42 pairs go the right way. This met our marks. The order within either group wasn't tested. Which way HfO2's phases move with more Y, Sr, Ba, Mg or Ce, against experiment: 5 of 6 go the right way. This met our marks. The wrong one is Mg's."], "members": [{"member": "Hf0.5Zr0.5O2", "r²SCAN+rVV10": 52.3, "r²SCAN": 54.9, "PBEsol": 49.2, "LDA": 37.3, "HSE06": 53.4}, {"member": "HfO2", "note": "Its own record lists a doubt. In r²SCAN, the tetragonal phase distorted past our own limits for counting it as that phase.", "r²SCAN+rVV10": 78.6, "PBEsol": 72.8, "LDA": 65.6, "HSE06": 75.0}, {"member": "ZrO2", "r²SCAN+rVV10": 27.9, "r²SCAN": 31.7, "PBEsol": 27.2, "LDA": 10.9, "HSE06": 33.3}], "agreement": {"margin": 2.0, "all methods": {"on_each_member's_sign": {"agree": 3, "disagree": 0}, "on_each_pair's_order": {"agree": 3, "disagree": 0}}, "PBEsol against r²SCAN+rVV10": {"on_each_member's_sign": {"agree": 3, "disagree": 0}, "on_each_pair's_order": {"agree": 3, "disagree": 0}, "mean_difference": -3.2, "mean_absolute_difference_as_percent_of_the_mean_size": 6.0, "mean_absolute_difference_in_changes_between_members_as_percent_of_their_mean_size": 10.1}, "LDA against r²SCAN+rVV10": {"on_each_member's_sign": {"agree": 3, "disagree": 0}, "on_each_pair's_order": {"agree": 3, "disagree": 0}, "mean_difference": -15.0, "mean_absolute_difference_as_percent_of_the_mean_size": 28.3, "mean_absolute_difference_in_changes_between_members_as_percent_of_their_mean_size": 7.9}, "HSE06 against r²SCAN+rVV10": {"on_each_member's_sign": {"agree": 3, "disagree": 0}, "on_each_pair's_order": {"agree": 3, "disagree": 0}, "mean_difference": 0.967, "mean_absolute_difference_as_percent_of_the_mean_size": 6.4, "mean_absolute_difference_in_changes_between_members_as_percent_of_their_mean_size": 17.8}, "r²SCAN against r²SCAN+rVV10": {"on_each_member's_sign": {"agree": 2, "disagree": 0}, "on_each_pair's_order": {"agree": 1, "disagree": 0}, "mean_difference": 3.2, "mean_absolute_difference_as_percent_of_the_mean_size": 8.0, "mean_absolute_difference_in_changes_between_members_as_percent_of_their_mean_size": 4.9}}}, {"quantity": "the polar phase's gap, in eV", "methods_and_checks": ["DFT, from structures that the learned potential PET-MAD proposed. Each semilocal functional has its own relaxations, and any other method is a single point on those of r²SCAN+rVV10. The gap counts a defect's level. The nearest checks against measurements follow. The HSE06 gap, against a film of Hf0.5Zr0.5O2: 6% too high on 1 value (mark 10%). This met our marks."], "members": [{"member": "Hf0.5Zr0.5O2", "r²SCAN+rVV10": 4.57, "r²SCAN": 4.57, "PBEsol": 4.02, "LDA": 4.04, "HSE06": 5.7}, {"member": "HfO2", "r²SCAN+rVV10": 4.94, "r²SCAN": 4.95, "PBEsol": 4.35, "LDA": 4.34, "HSE06": 6.11}, {"member": "ZrO2", "r²SCAN+rVV10": 4.41, "r²SCAN": 4.41, "PBEsol": 3.88, "LDA": 3.91, "HSE06": 5.53}], "agreement": {"margin": 0.03, "all methods": {"on_each_member's_sign": {"agree": 3, "disagree": 0}, "on_each_pair's_order": {"agree": 3, "disagree": 0}}, "r²SCAN against r²SCAN+rVV10": {"on_each_member's_sign": {"agree": 3, "disagree": 0}, "on_each_pair's_order": {"agree": 3, "disagree": 0}, "mean_difference": 0.00333, "mean_absolute_difference_as_percent_of_the_mean_size": 0.1, "mean_absolute_difference_in_changes_between_members_as_percent_of_their_mean_size": 1.9}, "PBEsol against r²SCAN+rVV10": {"on_each_member's_sign": {"agree": 3, "disagree": 0}, "on_each_pair's_order": {"agree": 3, "disagree": 0}, "mean_difference": -0.557, "mean_absolute_difference_as_percent_of_the_mean_size": 12.0, "mean_absolute_difference_in_changes_between_members_as_percent_of_their_mean_size": 11.3}, "LDA against r²SCAN+rVV10": {"on_each_member's_sign": {"agree": 3, "disagree": 0}, "on_each_pair's_order": {"agree": 3, "disagree": 0}, "mean_difference": -0.543, "mean_absolute_difference_as_percent_of_the_mean_size": 11.7, "mean_absolute_difference_in_changes_between_members_as_percent_of_their_mean_size": 18.9}, "HSE06 against r²SCAN+rVV10": {"on_each_member's_sign": {"agree": 3, "disagree": 0}, "on_each_pair's_order": {"agree": 3, "disagree": 0}, "mean_difference": 1.14, "mean_absolute_difference_as_percent_of_the_mean_size": 24.6, "mean_absolute_difference_in_changes_between_members_as_percent_of_their_mean_size": 9.4}}}, {"quantity": "the barrier to uniform reversal by the tetragonal structure, in meV per formula unit", "methods_and_checks": ["DFT, from structures that the learned potential PET-MAD proposed. Each semilocal functional has its own relaxations, and any other method is a single point on those of r²SCAN+rVV10. A barrier is its top over the starting state, so it leaves out the larger climb from any lower structure on the way. Barriers have no measured values. The nearest checks against measurements follow, for r²SCAN+rVV10. The steepest slope of a uniform reversal's energy against its polarisation, on the route where it's least, against the coercive fields along c of (111) HfO2 films with Ce, Y or Zr: 7.7 times as large on 5 values (mark 50%). This missed our marks. Films switch by nuclei and moving walls."], "members": [{"member": "Hf0.5Zr0.5O2", "r²SCAN+rVV10": 60.4, "r²SCAN": 59.2, "PBEsol": 57.3, "LDA": 54.9, "HSE06": 57.8}, {"member": "HfO2", "r²SCAN+rVV10": 82.9, "r²SCAN": 82.4, "PBEsol": 77.1, "LDA": 75.3, "HSE06": 77.9}, {"member": "ZrO2", "r²SCAN+rVV10": 41.5, "r²SCAN": 40.5, "PBEsol": 40.7, "LDA": 37.6, "HSE06": 40.4}], "agreement": {"margin": 2.0, "all methods": {"on_each_member's_sign": {"agree": 3, "disagree": 0}, "on_each_pair's_order": {"agree": 3, "disagree": 0}}, "r²SCAN against r²SCAN+rVV10": {"on_each_member's_sign": {"agree": 3, "disagree": 0}, "on_each_pair's_order": {"agree": 3, "disagree": 0}, "mean_difference": -0.9, "mean_absolute_difference_as_percent_of_the_mean_size": 1.5, "mean_absolute_difference_in_changes_between_members_as_percent_of_their_mean_size": 1.7}, "PBEsol against r²SCAN+rVV10": {"on_each_member's_sign": {"agree": 3, "disagree": 0}, "on_each_pair's_order": {"agree": 3, "disagree": 0}, "mean_difference": -3.23, "mean_absolute_difference_as_percent_of_the_mean_size": 5.2, "mean_absolute_difference_in_changes_between_members_as_percent_of_their_mean_size": 12.1}, "LDA against r²SCAN+rVV10": {"on_each_member's_sign": {"agree": 3, "disagree": 0}, "on_each_pair's_order": {"agree": 3, "disagree": 0}, "mean_difference": -5.67, "mean_absolute_difference_as_percent_of_the_mean_size": 9.2, "mean_absolute_difference_in_changes_between_members_as_percent_of_their_mean_size": 8.9}, "HSE06 against r²SCAN+rVV10": {"on_each_member's_sign": {"agree": 3, "disagree": 0}, "on_each_pair's_order": {"agree": 3, "disagree": 0}, "mean_difference": -2.9, "mean_absolute_difference_as_percent_of_the_mean_size": 4.7, "mean_absolute_difference_in_changes_between_members_as_percent_of_their_mean_size": 9.4}}}, {"quantity": "the barrier to uniform reversal across the cation planes, in meV per formula unit", "methods_and_checks": ["DFT, from structures that the learned potential PET-MAD proposed. Each semilocal functional has its own relaxations, and any other method is a single point on those of r²SCAN+rVV10. A barrier is its top over the starting state, so it leaves out the larger climb from any lower structure on the way. Barriers have no measured values. The nearest checks against measurements follow, for r²SCAN+rVV10. The steepest slope of a uniform reversal's energy against its polarisation, on the route where it's least, against the coercive fields along c of (111) HfO2 films with Ce, Y or Zr: 7.7 times as large on 5 values (mark 50%). This missed our marks. Films switch by nuclei and moving walls."], "members": [{"member": "Hf0.5Zr0.5O2", "r²SCAN+rVV10": 144.4, "r²SCAN": 157.1, "PBEsol": 148.8, "LDA": 145.8, "HSE06": 176.8}, {"member": "HfO2", "r²SCAN+rVV10": 164.2, "r²SCAN": 177.5, "PBEsol": 167.1, "LDA": 164.0, "HSE06": 195.3}, {"member": "ZrO2", "r²SCAN+rVV10": 127.7, "r²SCAN": 140.3, "PBEsol": 133.5, "LDA": 130.6, "HSE06": 161.0}], "agreement": {"margin": 2.0, "all methods": {"on_each_member's_sign": {"agree": 3, "disagree": 0}, "on_each_pair's_order": {"agree": 3, "disagree": 0}}, "r²SCAN against r²SCAN+rVV10": {"on_each_member's_sign": {"agree": 3, "disagree": 0}, "on_each_pair's_order": {"agree": 3, "disagree": 0}, "mean_difference": 12.9, "mean_absolute_difference_as_percent_of_the_mean_size": 8.8, "mean_absolute_difference_in_changes_between_members_as_percent_of_their_mean_size": 1.9}, "PBEsol against r²SCAN+rVV10": {"on_each_member's_sign": {"agree": 3, "disagree": 0}, "on_each_pair's_order": {"agree": 3, "disagree": 0}, "mean_difference": 4.37, "mean_absolute_difference_as_percent_of_the_mean_size": 3.0, "mean_absolute_difference_in_changes_between_members_as_percent_of_their_mean_size": 7.9}, "LDA against r²SCAN+rVV10": {"on_each_member's_sign": {"agree": 3, "disagree": 0}, "on_each_pair's_order": {"agree": 3, "disagree": 0}, "mean_difference": 1.37, "mean_absolute_difference_as_percent_of_the_mean_size": 1.0, "mean_absolute_difference_in_changes_between_members_as_percent_of_their_mean_size": 8.5}, "HSE06 against r²SCAN+rVV10": {"on_each_member's_sign": {"agree": 3, "disagree": 0}, "on_each_pair's_order": {"agree": 3, "disagree": 0}, "mean_difference": 32.3, "mean_absolute_difference_as_percent_of_the_mean_size": 22.2, "mean_absolute_difference_in_changes_between_members_as_percent_of_their_mean_size": 6.0}}}, {"quantity": "the barrier on the lowest free path found, in meV per formula unit", "methods_and_checks": ["DFT, from structures that the learned potential PET-MAD proposed. Each semilocal functional has its own relaxations, and any other method is a single point on those of r²SCAN+rVV10. A barrier is its top over the starting state, so it leaves out the larger climb from any lower structure on the way. On a free path the rows of atoms needn't reverse in step, so its barrier depends on the cell's size. The main method is r²SCAN+rVV10. The other methods have only the saddle that is highest in the main one. Barriers have no measured values. The nearest checks against measurements follow, for r²SCAN+rVV10. The steepest slope of a uniform reversal's energy against its polarisation, on the route where it's least, against the coercive fields along c of (111) HfO2 films with Ce, Y or Zr: 7.7 times as large on 5 values (mark 50%). This missed our marks. Films switch by nuclei and moving walls."], "members": [{"member": "Hf0.5Zr0.5O2", "r²SCAN+rVV10": 54.9, "r²SCAN": 59.1, "PBEsol": 54.2, "LDA": 54.1}, {"member": "HfO2", "r²SCAN+rVV10": 58.6, "r²SCAN": 62.6, "PBEsol": 57.2, "LDA": 57.2}, {"member": "ZrO2", "note": "Its rows are in step at its top.", "r²SCAN+rVV10": 40.5, "r²SCAN": 39.6, "PBEsol": 39.5, "LDA": 35.5, "HSE06": 39.4}]}, {"quantity": "the polarisation that reverses by the tetragonal structure, in μC/cm²", "methods_and_checks": ["DFT, from structures that the learned potential PET-MAD proposed. Each semilocal functional has its own relaxations, and any other method is a single point on those of r²SCAN+rVV10. The nearest checks against measurements follow, for r²SCAN+rVV10. The polarisation by the tetragonal route, against spontaneous ones inferred from Y-doped HfO2 films: 12% off on 3 values (mark 20%). This met our marks. That polarisation, against √3 times the remanent one of (111) HfO2 films with Ce, Y or Zr: 2.1 times as large on 5 values (mark 20%); the changes are 46% off; 2 of 2 go the right way. This missed our marks. A remanent value counts only the part of a film that is polar and switches."], "members": [{"member": "Hf0.5Zr0.5O2", "r²SCAN+rVV10": 51.9, "r²SCAN": 50.2, "PBEsol": 52.6, "LDA": 54.7}, {"member": "HfO2", "r²SCAN+rVV10": 52.0, "r²SCAN": 50.3, "PBEsol": 52.5, "LDA": 54.9}, {"member": "ZrO2", "r²SCAN+rVV10": 51.7, "r²SCAN": 49.8, "PBEsol": 52.4, "LDA": 54.3}], "agreement": {"margin": 0.3, "all methods": {"on_each_member's_sign": {"agree": 3, "disagree": 0}, "on_each_pair's_order": {"agree": 0, "disagree": 0, "too_close_to_tell": 3}}, "r²SCAN against r²SCAN+rVV10": {"on_each_member's_sign": {"agree": 3, "disagree": 0}, "on_each_pair's_order": {"agree": 0, "disagree": 0, "too_close_to_tell": 3}, "mean_difference": -1.77, "mean_absolute_difference_as_percent_of_the_mean_size": 3.4, "mean_absolute_difference_in_changes_between_members_as_percent_of_their_mean_size": null}, "PBEsol against r²SCAN+rVV10": {"on_each_member's_sign": {"agree": 3, "disagree": 0}, "on_each_pair's_order": {"agree": 0, "disagree": 0, "too_close_to_tell": 3}, "mean_difference": 0.633, "mean_absolute_difference_as_percent_of_the_mean_size": 1.2, "mean_absolute_difference_in_changes_between_members_as_percent_of_their_mean_size": null}, "LDA against r²SCAN+rVV10": {"on_each_member's_sign": {"agree": 3, "disagree": 0}, "on_each_pair's_order": {"agree": 0, "disagree": 0, "too_close_to_tell": 3}, "mean_difference": 2.77, "mean_absolute_difference_as_percent_of_the_mean_size": 5.3, "mean_absolute_difference_in_changes_between_members_as_percent_of_their_mean_size": null}}}, {"quantity": "the polarisation that reverses across the cation planes, in μC/cm²", "methods_and_checks": ["DFT, from structures that the learned potential PET-MAD proposed. Each semilocal functional has its own relaxations, and any other method is a single point on those of r²SCAN+rVV10. The nearest checks against measurements follow, for r²SCAN+rVV10. The polarisation by the tetragonal route, against spontaneous ones inferred from Y-doped HfO2 films: 12% off on 3 values (mark 20%). This met our marks. That polarisation, against √3 times the remanent one of (111) HfO2 films with Ce, Y or Zr: 2.1 times as large on 5 values (mark 20%); the changes are 46% off; 2 of 2 go the right way. This missed our marks. A remanent value counts only the part of a film that is polar and switches."], "members": [{"member": "Hf0.5Zr0.5O2", "r²SCAN+rVV10": 66.3, "r²SCAN": 67.5, "PBEsol": 66.1, "LDA": 65.9}, {"member": "HfO2", "r²SCAN+rVV10": 67.1, "r²SCAN": 68.3, "PBEsol": 66.8, "LDA": 66.5}, {"member": "ZrO2", "r²SCAN+rVV10": 65.5, "r²SCAN": 66.9, "PBEsol": 65.4}]}]}